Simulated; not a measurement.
{"formula": "MgCdO2", "space_group": "R-3m", "property": "point defect", "of": {"defect": "F on O's site"}, "method": {"name": "r²SCAN supercell at one k-point, searched from several starting structures in PBEsol, corrected for its size, and set against HSE06's band edges", "program": "VASP 6.6.1, with our DFT code for the band edges and the permittivity, and pydefect 0.10.1 for the correction"}, "notes": ["Charges from +1 to −1 were calculated, in a supercell of 72 atoms whose images lie 9.5 Å apart. There, at one mean-value k-point, away from Γ, VASP relaxed eleven defect structures with PBEsol, and then, with r²SCAN, the best at each charge that the defect held. A relaxation stops, often at its first step in the second functional, once it is predicted to gain under 4 meV more in the first or 8 meV in the second, and that gain is counted. One that runs out of steps may have up to 50 meV left. The size correction (after Kumagai and Oba) uses a static permittivity of 13.5 to 14.9 by axis.", "The remaining notes are on the crystal's structure and ground state.", "The gap of an oxide of Zn, Cd, In or tetravalent Sn in r²SCAN is often half the real one."], "caution": "Some of these results are doubtful; see the notes after them.", "values": {"host_band_gap_eV": 2.93, "stable_charges": [1, 0], "transition_levels": [{"charges": "+1/0", "above_valence_band_eV": 2.92, "below_conduction_band_eV": 0.02, "kind": "shallow donor"}], "formation_energy_with_fermi_level_at_valence_band_top_eV": {"+1": -2.03, "0": 0.89}, "formation_energy_with_fermi_level_in_mid_gap_eV": -0.56, "growth_for_these_energies": {"favours_the_defect": "most", "chemical_potentials_from_elements_at_0_K_eV": {"F": -4.04, "O": -2.51}, "in_equilibrium_with": ["the phases into which the crystal would decompose, in its place", "elemental Cd", "solid CdO from the Materials Project", "solid MgO from the Materials Project", "solid MgF₂ from the Materials Project"]}}, "structure": {"cell": {"a": 3.139, "c": 15.717}, "sites": [["Mg", "3a", 0, 0, 0], ["Cd", "3b", 0, 0, 0.5], ["O", "6c", 0, 0, 0.2604]], "relaxed_in": "r²SCAN", "starting_structure": "a calculated one from the Open Quantum Materials Database"}, "ground_state": {"method": "r²SCAN", "program": "our DFT code", "energy_above_hull_meV_per_atom": 59, "magnetic_order": "none"}, "notes_on_the_results": {"notes": ["Aligned by the mean electrostatic potential, HSE06's valence-band top lies 0.76 eV below r²SCAN's, and its conduction-band bottom 0.13 eV above r²SCAN's, whose gap is 2.04 eV with the supercell's settings. Unless it is said below, a deep level stays put while those edges move, so its depth changes by that edge's shift.", "The level (+1/0) is shallow: no deeper state of its electron was found by a search that began in PBEsol, and a hydrogen-like model with a calculated band mass of 0.26 free-electron masses binds it by roughly 0.017 eV.", "At a charge of +1, it has 3 Mg at 2.17 Å and 3 Cd at 2.52 Å, where O had 3 Mg at 2.14 Å and 3 Cd at 2.34 Å.", "These energies put the crystal 59 meV per atom above its competing phases of other formulas, so it is taken as level with them, which narrows the chemical potentials' range or fixes them.", "At a charge of −1 the extra electrons spread widely from each of the search's usual starting structures that settled in PBEsol, whose conduction band lies too low. So four distorted starting structures were relaxed again at a k-point where that band lies 1.01 eV higher. The lowest structure that kept those electrons localised was relaxed in r²SCAN at the usual k-point, and kept them there too.", "With the Fermi level at the valence-band top, the formation energy is 4.92 eV at a charge of −1. By these runs that charge is never stable, and in a larger cell the defect may not keep it.", "F₂ and O₂ are taken as no richer than at 1000 K and 1 bar, and all else is at 0 K. With the Fermi level less than 2.03 eV above the valence-band top its energy is below zero, so it would form until it had pushed the Fermi level back. No growth is in equilibrium with so unstable a crystal. Its own atoms' chemical potentials are on average 0.06 eV higher than those that are used, and one element's may be many times that, which would shift the formation energies, but not the levels.", "Only the nearest neighbours are listed, so longer bonds may be left out. HSE06 often makes so wide a gap too narrow, by a few tenths of an eV or, in the widest, by over 2 eV, so levels may lie further from one edge or both than is given, and one just inside the true gap may be missed. The edges' error also passes into the formation energies of charged states, and of those with a shallow or localised carrier."], "on_the_method": {"known_error": "Twenty donors' levels were 0.15 eV from measured ones on average, but the seven deeper than 0.1 eV were 0.4 off and the worst 1.4; formation energies were 0.5 eV off for Schottky and Frenkel pairs, nearly all in halides, and a like calculation of neutral oxygen vacancies was 0.8 eV off."}}, "run_times": {"this_property": ["Our DFT code, r²SCAN single point (4 atoms, 256 k-points): 2 s on 4 vCPUs (Intel Xeon 6975P-C).", "Our DFT code, HSE06 single point with band energies (4 atoms, 256 k-points, bands at 2 k-points): 16 s on 16 vCPUs (AMD EPYC).", "Our DFT code, r²SCAN single point with band energies (4 atoms, 500 k-points, bands at 4 k-points): 9 s on 4 vCPUs (Intel Xeon Platinum 8124M).", "Our DFT code, r²SCAN DFPT Γ-point phonons, permittivity and Born charges with their ground state (4 atoms, 432 k-points, further k-points of its own for the field's response): 20 s on 4 vCPUs (Intel Xeon 6975P-C).", "pydefect, finite-size charge corrections, 11 runs: 2 to 3 s each on 4 vCPUs, summing to 27 s.", "Its runs, timed or not, include those on the perfect crystal, and any on an element, but not those behind its hull of competing phases."]}}